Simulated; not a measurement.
{"formula": "Ca3Au4Al7", "space_group": "C2/m", "property": "optical response and colour of a metal", "method": {"name": "r²SCAN", "program": "dft", "known_error": "In our tests on 21 metals, its reflectance near 633 nm missed the measured one by 4 percentage points in the median, but by 19 to 28 in copper, TiN and AuAl₂, and in an earlier test by 38 in VN."}, "notes": ["The spectrum is that of independent particles, without local fields or spin–orbit coupling. The free electrons' damping isn't calculated, but taken as 0.1 eV. The transitions between bands are smeared by 0.1 eV, and their lifetimes, which would smooth peaks and dips, are left out.", "A reflectance is a flat surface's at normal incidence, and the colour is that of its mirror reflection in daylight. They and ε are means over polarisations. The film is free-standing and has that mean ε, and the sunlight is AM1.5G. The sphere is far smaller than the wavelength, and a value for a range is a mean over photon energy.", "r²SCAN puts the filled d bands of Au too high, so any transitions from them begin too low, in a true metal by some tenths of an eV.", "The lowest plasmon is taken as the first energy at which ε₁ rises through zero with an ε₂ under 2, or under 5 if that zero is sharp. The strongest peak of energy loss can lie far higher. Over 8 eV ε₁ often grazes zero, so the plasmon can be many eV wide, and another zero could have counted. Its energy hasn't been tested against measurement."], "values": {"unscreened_plasma_energy_of_free_electrons_eV": 4.08, "least_unscreened_plasma_energy_over_polarisations_eV": 3.04, "polarisation_of_plasmon_and_onset": "in the direction in which the crystal conducts best", "lowest_plasmon_eV": 13.58, "interband_onset_eV": null, "reflectance_percent": {"450 nm": 62, "550 nm": 66, "633 nm": 66, "650 nm": 66}, "permittivity_at_633_nm": {"ε1": -11, "ε2": 21}, "interband_ε2": {"0.5 eV": 68, "0.75 eV": 70, "1 eV": 56, "1.25 eV": 41, "1.5 eV": 30, "2 eV": 20, "3 eV": 10, "5 eV": 5.2}, "plasmonic_quality_−ε1/ε2_at_633_nm": 0.53, "colour_CIELAB": {"L*": 84, "a*": -1, "b*": 3, "C*": 3}, "sunlight_absorbed_by_an_opaque_piece_percent": 32, "daylight_through_a_10_nm_film_percent": 22, "width_of_hyperbolic_range_eV": 0.0, "absorption_of_a_small_sphere_in_water_um2_per_um3": {"400 to 700 nm": 17, "700 to 1350 nm": 3.9}, "mean_interband_ε2_from_800_to_2500_nm": 53}, "structure": {"cell": {"a": 15.944, "b": 4.334, "c": 9.66, "beta": 125.3}, "sites": [["Ca", "2a", 0, 0, 0], ["Ca", "4i", 0.3051, 0, 0.3047], ["Au", "4i", 0.1211, 0, 0.8425], ["Au", "4i", 0.3397, 0, 0.7179], ["Al", "2c", 0, 0, 0.5], ["Al", "4i", 0.1485, 0, 0.4197], ["Al", "4i", 0.3222, 0, 0.9748], ["Al", "4i", 0.4969, 0, 0.701]], "relaxed_in": "r²SCAN", "starting_structure": "a calculated one from the Alexandria database"}, "ground_state": {"method": "r²SCAN", "program": "dft", "energy_above_hull_meV_per_atom": 16, "magnetic_order": "none"}, "notes_on_the_results": {"notes": ["The free electrons' plasma energy is 4.08 eV (5.2 along b, 3.6 at 50° from a and 3.0 at 15° from c). The plasmon is given for light polarised in the direction in which the crystal conducts best. With the transitions between bands, the lowest plasmon lies at 13.58 eV, where that polarisation's ε₁ rises through zero and ε₂, with the free electrons' part, is 0.77.", "For light polarised in the direction in which the crystal conducts best, the ε₂ of the transitions between bands is already over 1 at 0.3 eV, the lowest energy that is looked at, so no onset is given. A clear window, in which it stays under 1 just above the plasmon, is looked for only where the plasmon lies under 5 eV.", "At 633 nm, by axis, ε is −15 + 22i along a, −11 + 20i perpendicular to the ab plane and −6.3 + 20i along b. Depending on the polarisation, the reflectance runs from 60 to 71%, a contrast of 10 points by the unrounded values.", "The absorption of a small sphere of it in water has no strong, clear peak between 0.5 and 5 eV, but rises to 101 μm² per μm³ by 5 eV. The sphere's plasmon needs ε₁ near −3.5 and a small ε₂.", "From 0.34 eV to 0.88 eV, ε₁ is negative for one polarisation and positive for another. But to count as hyperbolic it has to be larger in size than ε₂ in both, and no such range is 0.05 eV wide. Within that stretch it comes nearest at 0.50 eV, where ε is −77 + 75i along b and 25 + 89i at 17° from c."]}, "run_times": {"this_property": ["r²SCAN single point with independent-particle optics (14 atoms, 240 k-points, 120-point k-mesh for the optics, 160 bands, k·p interpolation between the k-points): 57 s on 16 vCPUs (AMD EPYC)."]}}